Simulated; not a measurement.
{"formula": "Co5GaAl4", "space_group": "P4/mmm", "property": "shifts of the vibrations at Γ with pressure", "method": {"name": "harmonic modes at Γ, from force constants by displacements in r²SCAN, in cells with 2% less and more volume, with the shape and atoms relaxed, in the same magnetic order", "program": "The DFT code, with our own scripts for the modes and their slopes", "known_error": "In our only test on a metal, Sb, the slope was nearly twice the measured one, while in 14 insulators without moments, half of 62 measured slopes, all under 10 cm⁻¹ per GPa, were met within 0.4."}, "notes": ["A Grüneisen parameter is −d ln ν/d ln V, and a slope is that times the frequency over the bulk modulus, both at zero pressure and 0 K.", "In our tests, two codes' Grüneisen parameters differed by up to 0.15 for lines above 170 cm⁻¹, and mostly by up to 0.4 for those from 90 to 150, and none under 90 was compared. For a line near 90 cm⁻¹ that pressure softens fast, they were −5.9 and −4.4.", "In our tests on 20 non-magnetic metals in r²SCAN, 1.5 times the k-points along each axis changed the highest line's Grüneisen parameter by 3% or less in 18, and by 10 and 14% in the other two.", "The magnetic order lowers the symmetry, and so splits some lines. Their means are given.", "The k-points can move a metal's low modes far: in our tests a denser mesh raised one by half in one metal, and made a large imaginary one real in another.", "The remaining notes are on the crystal's structure and ground state.", "r²SCAN can give a metal moments that are too large, or that the real one lacks, and can choose the wrong order."], "caution": "Some of these results are doubtful; see the notes after them.", "values": {"highest_mode_slope_cm-1_per_GPa": 3.8, "highest_mode_gruneisen_parameter": 1.54, "least_gruneisen_parameter_of_modes_from_50_cm-1": 1.4, "modes": [{"frequency_cm-1": 104, "symmetry": "Eu", "allowed_in": "infrared", "gruneisen_parameter": 1.4, "slope_cm-1_per_GPa": 0.8, "kinetic_energy_and_motion": "Co 58%, Ga 27%"}, {"frequency_cm-1": 111, "symmetry": "Eg", "allowed_in": "Raman", "gruneisen_parameter": 1.5, "slope_cm-1_per_GPa": 0.9, "kinetic_energy_and_motion": "Co 73%, Al 27%"}, {"frequency_cm-1": 150, "symmetry": "A2u", "allowed_in": "infrared", "gruneisen_parameter": 1.7, "slope_cm-1_per_GPa": 1.5, "kinetic_energy_and_motion": "Co 63%, Ga 25%"}, {"frequency_cm-1": 159, "symmetry": "A1g", "allowed_in": "Raman", "gruneisen_parameter": 1.7, "slope_cm-1_per_GPa": 1.6, "kinetic_energy_and_motion": "Co 80%, Al 20%"}, {"frequency_cm-1": 191, "symmetry": "Eu", "allowed_in": "infrared", "gruneisen_parameter": 1.56, "slope_cm-1_per_GPa": 1.7, "kinetic_energy_and_motion": "Co 68%, Ga 19%"}, {"frequency_cm-1": 192, "symmetry": "Eg", "allowed_in": "Raman", "gruneisen_parameter": 1.71, "slope_cm-1_per_GPa": 1.9, "kinetic_energy_and_motion": "Co 92%"}, {"frequency_cm-1": 233, "symmetry": "Eu", "allowed_in": "infrared", "gruneisen_parameter": 1.82, "slope_cm-1_per_GPa": 2.4, "kinetic_energy_and_motion": "Co 60%, Ga 38%"}, {"frequency_cm-1": 247, "symmetry": "A2u", "allowed_in": "infrared", "gruneisen_parameter": 1.68, "slope_cm-1_per_GPa": 2.4, "kinetic_energy_and_motion": "Co 81%, Ga 16%"}, {"frequency_cm-1": 248, "symmetry": "A1g", "allowed_in": "Raman", "gruneisen_parameter": 1.71, "slope_cm-1_per_GPa": 2.4, "kinetic_energy_and_motion": "Co 98%"}, {"frequency_cm-1": 273, "symmetry": "A2u", "allowed_in": "infrared", "gruneisen_parameter": 1.76, "slope_cm-1_per_GPa": 2.8, "kinetic_energy_and_motion": "Co 58%, Ga 40%"}, {"frequency_cm-1": 305, "symmetry": "Eg", "allowed_in": "Raman", "gruneisen_parameter": 1.51, "slope_cm-1_per_GPa": 2.6, "kinetic_energy_and_motion": "Al 92%"}, {"frequency_cm-1": 319, "symmetry": "Eu", "allowed_in": "infrared", "gruneisen_parameter": 1.6, "slope_cm-1_per_GPa": 2.9, "kinetic_energy_and_motion": "Al 78%, Co 21%"}, {"frequency_cm-1": 331, "symmetry": "Eg", "allowed_in": "Raman", "gruneisen_parameter": 1.64, "slope_cm-1_per_GPa": 3.1, "kinetic_energy_and_motion": "Al 73%, Co 27%"}, {"frequency_cm-1": 340, "symmetry": "Eu", "allowed_in": "infrared", "gruneisen_parameter": 1.66, "slope_cm-1_per_GPa": 3.2, "kinetic_energy_and_motion": "Al 69%, Co 31%"}, {"frequency_cm-1": 353, "symmetry": "A2u", "allowed_in": "infrared", "gruneisen_parameter": 1.64, "slope_cm-1_per_GPa": 3.3, "kinetic_energy_and_motion": "Al 71%, Co 27%"}, {"frequency_cm-1": 387, "symmetry": "A1g", "allowed_in": "Raman", "gruneisen_parameter": 1.6, "slope_cm-1_per_GPa": 3.5, "kinetic_energy_and_motion": "Al 79%, Co 21%"}, {"frequency_cm-1": 411, "symmetry": "A2u", "allowed_in": "infrared", "gruneisen_parameter": 1.57, "slope_cm-1_per_GPa": 3.7, "kinetic_energy_and_motion": "Al 91%"}, {"frequency_cm-1": 433, "symmetry": "A1g", "allowed_in": "Raman", "gruneisen_parameter": 1.54, "slope_cm-1_per_GPa": 3.8, "kinetic_energy_and_motion": "Al 98%"}], "bulk_modulus_GPa": 174, "percent_change_of_axes_for_1_percent_of_volume": {"a": 0.35, "c": 0.29}}, "structure": {"cell": {"a": 2.854, "c": 14.05}, "sites": [["Co", "1a", 0, 0, 0], ["Co", "2g", 0, 0, 0.1997], ["Co", "2g", 0, 0, 0.3998], ["Ga", "1d", 0.5, 0.5, 0.5], ["Al", "2h", 0.5, 0.5, 0.0998], ["Al", "2h", 0.5, 0.5, 0.299]], "relaxed_in": "r²SCAN", "starting_structure": "a calculated one from the Open Quantum Materials Database"}, "ground_state": {"method": "r²SCAN", "program": "dft", "energy_above_hull_meV_per_atom": 0, "magnetic_order": "antiferromagnetic"}, "notes_on_the_results": {"notes": ["If it's really a metal, free electrons largely hide the infrared lines.", "A separate calculation of its harmonic spectrum, by frozen waves, found no imaginary mode at its own wavevectors.", "The remaining notes are on the crystal's structure and ground state.", "In its magnetic order, a distortion strains the crystal by up to 1.5%, which is averaged out in the structure that is given."]}, "run_times": {"this_property": ["r²SCAN relaxation in a fixed cell, 6 runs (20 atoms, 459 k-points, spin-polarised): from 17 s (1 step) to 44 s (4 steps) on 16 vCPUs (AMD EPYC), summing to 3.4 min.", "r²SCAN finite-difference Γ-point phonons with their ground state, 3 runs (20 atoms, 459 k-points, spin-polarised): 44 to 54 min each on 16 vCPUs (AMD EPYC), summing to 2.4 h.", "Together these used 40 vCPU-hours."]}}